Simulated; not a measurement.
{"formula": "Pb3Bi2S6", "space_group": "Cmcm", "property": "the elastic constants, and the bulk, shear and Young's moduli", "method": {"name": "small strains, starting from the crystal as relaxed in OFR2", "program": "VASP 6.6.1", "run_in": "OFR2", "as_run": ["VASP strained the relaxed crystal, in OFR2."], "in_general": "The cell is strained slightly along each independent direction, its atoms are relaxed, and the elastic constants are read from the stresses, in the ground state's own method and magnetic order. The moduli are Hill's means for a dense polycrystal at 0 K. They say how a perfect crystal gives at first, and nothing of when it yields or breaks. Our DFT code, VASP or ABINIT gives the forces and stresses, and our own scripts fit the constants to them. Outside our DFT code they also relax the atoms, and they correct VASP's stress for its cutoff.", "caveats": ["The real crystal has Pb and Bi mixed almost equally on two sites. This is an ordered model of it, with Bi on the one that it seems to prefer."]}, "notes": ["VASP strained the relaxed crystal, in OFR2."], "caution": "Some of these results are doubtful; see the notes after them.", "structure": {"cell": {"a": 4.073, "b": 13.374, "c": 20.609}, "sites": [["Pb", "4c", 0, 0.1827, 0.25], ["Bi", "8f", 0, 0.0841, 0.6329], ["Pb", "8f", 0, 0.3569, 0.5466], ["S", "4a", 0, 0, 0], ["S", "4c", 0, 0.8287, 0.25], ["S", "8f", 0, 0.2734, 0.1044], ["S", "8f", 0, 0.451, 0.6646]], "relaxed_in": "OFR2", "starting_structure": "a guess, made by exchanging Pb and Bi on two sites of an entry of the Crystallography Open Database"}, "values": {"bulk_modulus_in_GPa": 54, "shear_modulus_in_GPa": 15, "Young's_modulus_in_GPa": 42}, "notes_on_the_results": {"notes": ["Elastic constants in GPa (atoms relaxed under strains of about 1%, x along a and y in the plane of a and b): C₁₁ = 96.1, C₁₂ = 41.2, C₁₃ = 31.9, C₂₂ = 73.4, C₂₃ = 38.6, C₃₃ = 93.4, C₄₄ = 2.2, C₅₅ = 20.2, C₆₆ = 38.9.", "A polycrystal, by Hill's mean: bulk modulus 53.9 GPa, shear modulus 15.2 GPa, Young's modulus 41.6 GPa, Poisson's ratio 0.37. The crystal is so anisotropic that the mean is only a rough guide, since Reuss's and Voigt's bounds put the shear modulus between 8.0 and 22.3 GPa."]}, "run_times": {"this_calculation": ["The learned potential PET-OMat, finite-difference Hessian to precondition DFT's relaxation, 7 runs (22 atoms): 12 to 17 s each on 4 vCPUs, summing to 94 s.", "VASP, OFR2 relaxation in a fixed cell for the elastic constants, 7 runs (22 atoms, 90 k-points): from 9.5 min to 2.1 h (both of those: 3 steps) on 32 vCPUs, summing to 4.1 h.", "VASP, OFR2 single point for the elastic constants (22 atoms, 90 k-points): 13 min on 16 vCPUs (AMD EPYC).", "Together these used 136 vCPU-hours."]}}